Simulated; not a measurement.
{"formula": "Ba4BiI3", "space_group": "P2/c", "property": "relaxed structure and formation energy", "method": {"name": "r²SCAN+rVV10", "program": "our DFT code"}, "notes": ["A learned potential took the relaxation's first steps, and DFT finished it. No distortion of lower symmetry was looked for, except any that an order of spins or orbitals brings, so the crystal may be unstable against one.", "The values with spin–orbit coupling rest on a further run, with no atom moved. All the others leave it out. In our tests on six compounds, our DFT code and VASP differed by 0.01 eV per atom on average in the coupling's effect on the formation energy.", "The hull is built from a list of measured and predicted phases of these elements, in the same method. Most of those were relaxed by a learned potential and then loosely by DFT, which in a few left the potential's cell as it was.", "Without spin–orbit coupling, which lowers free atoms of Tl, Pb, Bi and Po, the cohesive energy is too high.", "The states at the Fermi level are averaged over about 0.1 eV.", "A label such as Ba1 counts that element's sites, in the structure's order.", "The formation energy is relative to bcc Ba, rhombohedral Bi and solid I₂.", "Our list of phases has no other structure of this formula, so none was compared."], "structure": {"cell": {"a": 8.543, "b": 9.916, "c": 8.65, "beta": 109.52}, "sites": [["Ba", "4g", 0.2372, 0.1181, 0.4995], ["Ba", "4g", 0.2442, 0.3727, 0.9942], ["Bi", "2e", 0, 0.8696, 0.25], ["I", "2e", 0, 0.3742, 0.25], ["I", "2f", 0.5, 0.1278, 0.25], ["I", "2f", 0.5, 0.6259, 0.25]], "relaxed_in": "r²SCAN+rVV10", "before_relaxation": {"source": "a calculated one from the Alexandria database", "space_group": "P2/c", "cell": {"a": 8.696, "b": 10.106, "c": 8.744, "beta": 109.63}, "sites": [["Ba", "4g", 0.2347, 0.1168, 0.4998], ["Ba", "4g", 0.2408, 0.3711, 0.9916], ["Bi", "2e", 0, 0.8706, 0.25], ["I", "2e", 0, 0.3739, 0.25], ["I", "2f", 0.5, 0.1286, 0.25], ["I", "2f", 0.5, 0.6248, 0.25]]}}, "values": {"formation_energy_eV_per_atom": -1.591, "energy_above_hull_meV_per_atom": 4, "cohesive_energy_eV_per_atom": 3.57, "band_gap_eV": 0.0, "states_at_fermi_level_per_eV_per_atom": 0.48, "unenhanced_sommerfeld_coefficient_mJ_per_K2_per_mol_of_atoms": 1.14, "density_g_per_cm3": 5.48, "volume_Å3_per_atom": 43.17, "magnetic_order": "none", "formation_energy_with_spin_orbit_eV_per_atom": -1.577, "band_gap_with_spin_orbit_eV": 0.0, "states_at_fermi_level_with_spin_orbit_per_eV_per_atom": 0.49, "dimensions_of_bonding": 3, "is_polar": false, "nearest_neighbours_Å": {"Ba–Bi": 3.41, "Ba–I": 3.49}, "neighbours": {"Ba1": "2 Bi at 3.43 and 3.45 Å and 4 I (1 at 3.51, 1 at 3.53 and 2 at 3.60 Å)", "Ba2": "1 Bi at 3.41 Å and 5 I (1 at 3.49, 3 at 3.51 and 1 at 3.57 Å)", "Bi": "6 Ba (2 at 3.41, 2 at 3.43 and 2 at 3.45 Å) [octahedron, angles 86 to 93°]", "I1": "6 Ba (2 at 3.49 and 4 at 3.51 Å)", "I2": "6 Ba (2 at 3.51, 2 at 3.53 and 2 at 3.60 Å)", "I3": "6 Ba (2 at 3.51, 2 at 3.57 and 2 at 3.60 Å)"}, "lowest_mixture_of_other_formulas": [{"formula": "Ba3BiI2", "space_group": "Immm", "share_of_atoms": 0.75, "formation_energy_eV_per_atom": -1.604, "structure_is_from": "OQMD"}, {"formula": "BaI2", "space_group": "Pnma", "share_of_atoms": 0.188, "formation_energy_eV_per_atom": -2.096, "structure_is_from": "the Materials Project"}, {"formula": "Ba", "share_of_atoms": 0.062}], "energy_above_that_mixture_meV_per_atom": 4}, "notes_on_the_results": {"notes": ["Through its 4 I, Ba1 shares edges with 5 Ba, and corners with 10 Ba (Ba–I–Ba 87 to 179°). Through its 5 I, Ba2 shares edges with 8 Ba, and corners with 9 Ba (Ba–I–Ba 87 to 180°). That count leaves out Bi.", "The relaxed crystal is itself among the listed phases, one from Alexandria.", "No moments survive from a start with parallel spins."], "on_the_method": {"known_error": "On compounds with a large volume per atom in our tests, it missed measured formation enthalpies by 0.06 eV per atom and volumes by 1.7% on average. Its competing phases and elements may have used any of our builds. Put on one zero, their energies agreed within 0.13 meV per atom in nine of ten, but about one magnetic run in fifty ended in another state."}}, "run_times": {"relaxation_and_ground_state": ["The learned potential PET-MAD, first guess at the structure, which DFT may not use (16 atoms): 11 s on 4 vCPUs (AMD EPYC).", "Our DFT code, r²SCAN+rVV10 single point, 3 runs (16 atoms): from 6 s (48 k-points, light settings) to 17 s (16 k-points, spin-polarised) on 16 vCPUs, summing to 39 s.", "Our DFT code, r²SCAN+rVV10 relaxation, 2 runs (16 atoms): 34 s (60 k-points, 6 steps) and 53 s (128 k-points, 4 steps) on 16 vCPUs (Intel Xeon).", "Our DFT code, r²SCAN+rVV10 single point with band energies (16 atoms, 72 k-points, bands at 120 k-points): 45 s on 16 vCPUs (Intel Xeon).", "Our DFT code, r²SCAN+rVV10 single point with density of states (16 atoms, 36 k-points, 288-point k-mesh for the density of states): 25 s on 16 vCPUs (Intel Xeon).", "Our DFT code, r²SCAN+rVV10+SOC single point with density of states (16 atoms, 36 k-points, 288-point k-mesh for the density of states): 1.7 min on 16 vCPUs (Intel Xeon).", "Together these used 80 vCPU-minutes."]}}